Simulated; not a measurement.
{"formula": "Y3Pt8In", "space_group": "R3m", "property": "plasma frequency and Fermi velocity", "method": {"name": "r²SCAN", "program": "The DFT code and BoltzTraP2 26.3.1", "known_error": "In our tests on 28 metals, its plasma frequencies missed the measured ones by 13% in the median and were mostly too high, most of all in the magnets Fe and FeSn, at 1.7 and 2.6 times the measured."}, "notes": ["BoltzTraP2 interpolated the bands from 290 irreducible k-points. The sums over the Fermi surface are at 300 K, without spin–orbit coupling. The plasma frequency is Drude's, unscreened. All electrons are taken to have one mean free path λ, which isn't calculated. Correlations that make electrons heavier are left out."], "structure": {"cell": {"a": 5.396, "c": 26.403}, "sites": [["Y", "3a", 0, 0, 0], ["Y", "3a", 0, 0, 0.1283], ["Y", "3a", 0, 0, 0.5134], ["Pt", "3a", 0, 0, 0.317], ["Pt", "3a", 0, 0, 0.8173], ["Pt", "9b", 0.1658, 0.8342, 0.4019], ["Pt", "9b", 0.1679, 0.8321, 0.8998], ["In", "3a", 0, 0, 0.6387]], "relaxed_in": "r²SCAN", "starting_structure": "a calculated one from the Alexandria database"}, "values": {"plasma_frequency_eV": 3.05, "rms_fermi_velocity_1e5_m_per_s": 3.0, "resistivity_times_mean_free_path_1e-16_ohm_m2": 17.3, "lowest_plasma_frequency_eV": 2.91, "highest_plasma_frequency_eV": 3.12, "resistivity_times_mean_free_path_along_best_axis_1e-16_ohm_m2": 16.2, "resistivity_times_mean_free_path_along_worst_axis_1e-16_ohm_m2": 20.1}, "ground_state": {"method": "r²SCAN", "program": "dft", "energy_above_hull_meV_per_atom": 30, "magnetic_order": "none"}, "notes_on_the_results": {"notes": ["The plasma frequency is 3.12 eV in the ab plane and 2.91 along c, with a root mean square of 3.05. On their own k-mesh, these sums have 0.73 states per eV and atom at the Fermi level.", "The resistivity times λ is 16.2 × 10⁻¹⁶ Ω m² in the ab plane and 20.1 along c, with a harmonic mean of 17.3."]}, "run_times": {"this_property": ["r²SCAN single point with band energies (12 atoms, 242 k-points, bands at 48 k-points): 35 s on 4 vCPUs (AMD EPYC).", "r²SCAN single point with band energies, 4 runs (12 atoms, 242 k-points): from 15 s (bands at 98 k-points) to 44 s (bands at 320 k-points) on 16 vCPUs (AMD EPYC), summing to 2.1 min.", "BoltzTraP2, band interpolation and Boltzmann transport, 3 runs (12 atoms, 6 bands): from 3 s (48 irreducible k-points) to 3 s (290 irreducible k-points) on 4 vCPUs (AMD EPYC), summing to 9 s.", "Together these used 37 vCPU-minutes."]}}